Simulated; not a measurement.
{"formula": "NiGeF6", "space_group": "P-31c", "property": "orbital make-up of the electronic states", "method": {"name": "r²SCAN+U (U = 2.4 eV on Ni), with Löwdin's projections of the states", "program": "our DFT code", "known_error": "In our tests on eleven compounds of Cr to Ni, VASP's U, which acts on other orbitals than our DFT code's, gave the d states 1 to 9 points more of the valence edge, in one made the lowest empty state another band's, and moved the d states' centre up by up to 0.4 eV and the anion's p down by up to 0.6 in the five where those were compared, while another choice of orbitals often changes a share by 10 to 60% of itself."}, "notes": ["Our DFT code projects the states on free atoms' orbitals, made orthogonal by Löwdin's method, and our own script averages over energy, so counts and shares are approximate.", "A shell's centre is the mean energy of the middle 80% of its filled states, over all its element's atoms, and its marks are the means around their 10% and 90% points. Its count includes its share of the bonds, so a formally empty shell has one too.", "What a shell has below the lowest energy that is counted, as in the 2s bands of N, O and F, is left out, so its count can be short.", "Energies are from the valence-band top, and states are counted down to −12 eV, or −17 for Ge 4s. A shell may have gaps between its marks, so its centre is a mean and needn't be a level. Weight in a distant band can pull a mark far out, and the centre too.", "The U lowers the filled states of the shell that it acts on and raises the empty ones, so these figures depend on its size.", "The shares of the highest filled and the lowest empty state are means over any states that are degenerate with them. Those within 0.3 eV can differ, since a flatter band nearby can outweigh that state.", "The rest of the states lies in shells that aren't named, such as most elements' outer s, or in no orbital, as between the atoms. Most metals' empty p shells aren't projected on, so their neighbours' counts and shares take in part of that weight.", "The remaining notes are on the crystal's structure and ground state.", "In our tests on five chlorides and bromides, the gap in r²SCAN with a U was up to 1.5 eV too narrow. We have tested no fluoride, whose gap may be several eV too narrow.", "r²SCAN+U can choose the wrong magnetic order, or give one to a crystal that really has none."], "caution": "The crystal's structure or ground state is in some doubt; see the notes after the results.", "values": {"filled_shells": {"Ni 3d": {"electrons_per_atom": 8.1, "centre_eV": -1.35, "lower_mark_eV": -4.2, "upper_mark_eV": 0.0}, "Ge 4s": {"electrons_per_atom": 0.5, "centre_eV": -7.75, "lower_mark_eV": -7.9, "upper_mark_eV": -6.7}, "Ge 4p": {"electrons_per_atom": 0.7, "centre_eV": -4.87, "lower_mark_eV": -5.6, "upper_mark_eV": -2.7}, "F 2p": {"electrons_per_atom": 5.6, "centre_eV": -2.71, "lower_mark_eV": -5.4, "upper_mark_eV": -1.0}}, "shares_within_0.3_eV_of_the_valence_band_top_percent": {"Ni 3d": 74, "F 2p": 26}, "shares_within_0.3_eV_of_the_conduction_band_bottom_percent": {"Ni 3d": 86, "F 2p": 7, "Ge 4s": 3, "Ge 4p": 1, "the rest": 3}, "shares_of_the_highest_filled_state_percent": {"Ni 3d": 68, "F 2p": 32}, "shares_of_the_lowest_empty_state_percent": {"Ni 3d": 83, "Ge 4s": 7, "F 2p": 7, "the rest": 3}}, "structure": {"cell": {"a": 4.785, "c": 8.95}, "sites": [["Ni", "2c", "1/3", "2/3", 0.25], ["Ge", "2b", 0, 0, 0], ["F", "12i", 0.011, 0.313, 0.1166]], "relaxed_in": "r²SCAN+U (U = 2.4 eV on Ni)", "starting_structure": "a calculated one from the Alexandria database"}, "ground_state": {"method": "r²SCAN+U", "program": "our DFT code", "energy_above_hull_meV_per_atom": 15, "magnetic_order": "antiferromagnetic"}, "notes_on_the_results": {"notes": ["The remaining notes are on the crystal's structure and ground state.", "The crystal lies 15 meV per atom above another structure of this formula, one built by analogy with a form of NiSnF₆, in space group R-3."]}, "run_times": {"this_property": ["Our DFT code, r²SCAN+U single point with density of states (16 atoms, 108 k-points, 1,372-point k-mesh for the density of states, spin-polarised): 64 s on 16 vCPUs (AMD EPYC)."]}}